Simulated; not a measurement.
{"formula": "Cr2.5V2.5Si3", "space_group": "I4/mcm", "property": "random alloy", "of": {"alloy": "(Cr1-xVx)5Si3", "x": 0.5}, "method": {"name": "r²SCAN on a special quasirandom cell of 64 atoms, at 0 K and without the entropy of mixing", "program": "The DFT code, and icet 4.0 for the arrangement", "known_error": "We have no test on such alloys, and in our tests on eight alloys of two metals, the mixing energy missed the measured or fitted one by 17 meV per atom on average, and by 48 in Cu–Au."}, "notes": ["In our tests on metals, r²SCAN made strong magnets' moments 14% too large on average, and gave moments to many that have no magnetic order, which can also shift a mixing energy.", "In so small a cell the nearest of the shared sites are filled in an ordered way, and not at random.", "Cr is spread evenly over 2 kinds of site, though real atoms may prefer one.", "The formation energy is relative to bcc V, antiferromagnetic bcc Cr and diamond Si.", "r²SCAN puts the magnetic metals Cr, Fe and Co too low in energy beside many of their compounds, so one that has been made can seem unstable, most of all where that element is among its competing phases. In our tests, the formation energies of CoSb, Co₂P, Zr₂Co, HfCo₂, FeGe, FeSi and Cr₃Si lay about 0.1 to 0.2 eV per atom above measured ones, but those of Pt's alloys with Cr or Fe (CrPt₃, FePt, FePt₃ and Fe₃Pt) lay about as far below."], "structure": {"cell": {"a": 9.308, "c": 4.672}, "sites": [[{"Cr": 0.5, "V": 0.5}, "4b", 0, 0.5, 0.25], [{"Cr": 0.5, "V": 0.5}, "16k", 0.0771, 0.2255, 0], ["Si", "4a", 0, 0, 0.25], ["Si", "8h", 0.1646, 0.6646, 0]], "relaxed_in": "r²SCAN", "starting_structure": "one between the relaxed Cr5Si3 and V5Si3, both begun in the structure of Cr5Si3, which is a measured one from the Crystallography Open Database"}, "values": {"mixing_energy_meV_per_atom": 0.5, "interaction_parameter_eV_per_shared_site": 0.003, "formation_energy_eV_per_atom": -0.405, "net_spin_moment_μB_per_atom": null, "mean_sizes_of_spin_moments_in_atomic_spheres_μB": {"V": 0.6, "Cr": 1.82}, "density_g_per_cm3": 5.61, "volume_Å3_per_atom": 12.65, "volume_above_vegards_law_percent": 1.1}, "ground_state": {"method": "r²SCAN", "program": "dft", "energy_above_hull_meV_per_atom": 21}, "notes_on_the_results": {"notes": ["Among measured and predicted phases the hull is of V4CrSi3 (I4/mcm) and Cr5Si3 (P6_3/mcm), and lies 20 meV per atom below the end members in this structure, from which the mixing energy is taken.", "The mixing energy takes the end members on the cell's own k-points, and would be 0.5 meV per atom with them on their usual meshes. In our tests on small cells of metals, the k-points left errors of up to 4 meV per atom in the mixing energy.", "The cell's spins were started in the antiferromagnetic order that was found for Cr5Si3. No other start was tried, so a lower state may exist, and a real alloy's spins may be disordered. The mixing energy is taken from each end member's own lowest state, which for V5Si3 has no moments.", "The cell's net moment of 0.01 μB per atom doesn't count as a value, since it depends on how this one arrangement shares the atoms between the two directions of spin.", "The structure is the supercell's average, in Cr5Si3's symmetry, and the atoms lie up to 0.06 Å from its sites. A learned potential took the relaxation's first steps, and DFT finished it.", "The Cr₅Si₃ on the hull lies 29 meV per atom below a measured form, which is in space group I4/mcm (COD 1527284)."]}, "run_times": {"this_property": ["r²SCAN single point, 3 runs (16 atoms): from 9 s (320 k-points, light settings) to 18 s (45 k-points, spin-polarised) on 4 vCPUs, summing to 43 s.", "r²SCAN single point, 40 runs (spin-polarised): from 7 s (16 atoms, 256 k-points, light settings) to 82 s (16 atoms, 320 k-points, light settings) on 16 vCPUs, summing to 17 min.", "r²SCAN relaxation (16 atoms, 192 k-points, spin-polarised, 8 steps): 2.6 min on 4 vCPUs (Intel Xeon Platinum 8259CL).", "r²SCAN relaxation, 10 runs (16 atoms, spin-polarised): from 21 s (180 k-points, 8 steps) to 1.7 min (192 k-points, 7 steps) on 16 vCPUs (AMD EPYC), summing to 6.8 min.", "r²SCAN single point, 43 runs (16 atoms, 320 k-points, spin-polarised, light settings): 20 s to 17 min each on 16 vCPUs, summing to 3.7 h.", "r²SCAN single point, 11 runs (16 atoms, 320 k-points, spin-polarised, light settings): 4.5 to 13 min each on 32 vCPUs, summing to 69 min.", "r²SCAN single point, with its SCF unconverged, 11 runs (16 atoms, 320 k-points, spin-polarised, light settings): 6.9 to 12 min each on 16 vCPUs (AMD EPYC), summing to 1.7 h.", "r²SCAN single point with band energies (16 atoms, 540 k-points, bands at 314 k-points, spin-polarised): 54 s on 16 vCPUs (AMD EPYC).", "The learned potential PET-OMat, first guess at the structure, which DFT may not use (16 atoms): 7 s on 4 vCPUs (AMD EPYC).", "r²SCAN single point, 2 runs (16 atoms): 10 s (320 k-points, light settings) and 11 s (45 k-points, spin-polarised) on 4 vCPUs (AMD EPYC).", "r²SCAN single point, 17 runs: from 8 s (16 atoms, 320 k-points, spin-polarised, light settings) to 8.8 min (64 atoms, 120 k-points, spin-polarised) on 16 vCPUs (AMD EPYC), summing to 15 min.", "r²SCAN relaxation, 2 runs (6 steps): 10 s (16 atoms, 180 k-points) and 9.9 min (64 atoms, 48 k-points, spin-polarised) on 16 vCPUs (AMD EPYC).", "r²SCAN single point with band energies (16 atoms, 320 k-points, bands at 129 k-points): 11 s on 16 vCPUs (AMD EPYC).", "The learned potential PET-OMat, relaxations of the shaken end members, with the choice of their supercell (64 atoms): 23 s on 4 vCPUs (AMD EPYC).", "icet and the learned potential PET-OMat, search for a special quasirandom structure, and its relaxation to start DFT from (64 atoms): 35 s on 4 vCPUs (AMD EPYC).", "Together these used 136 vCPU-hours.", "Its runs, timed or not, include those on its pure end members."]}}